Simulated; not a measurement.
{"formula": "MgIn2S4", "space_group": "Imma", "property": "relaxed structure and ground state", "method": {"name": "r²SCAN", "program": "VASP 6.6.1", "in_general": "The crystal is relaxed with density functional theory in VASP, a plane-wave PAW code, using r²SCAN, a meta-GGA functional, with spin. DFT starts from a learned potential's guess (PET-MAD or PET-OMat) where that lies near the starting structure, and from the starting structure too where the guess goes far. A few collinear magnetic orders are tried wherever a moment survives, and the relaxation keeps the starting symmetry unless such an order lowers it. All this is at 0 K, for perfectly ordered crystals, without zero-point energy, spin–orbit coupling, a Hubbard U or long-range dispersion forces. VASP gives the energies, forces and stresses, and our own optimiser moves the atoms and the cell, with the stress corrected for the finite cutoff.", "caveats": ["The real crystal is a cubic spinel that is mostly inverse, with Mg and In mixed on the octahedral sites. This is an ordered model of the wholly inverse one, in Imma, whose a and b axes lie at 45° to the cube's."]}, "structure": {"cell": {"a": 7.656, "b": 7.574, "c": 10.72}, "sites": [["Mg", "4a", 0, 0, 0], ["In", "4c", 0.25, 0.25, 0.25], ["In", "4e", 0, 0.25, 0.6153], ["S", "8h", 0, 0.012, 0.2415], ["S", "8i", 0.228, 0.25, 0.0082]], "relaxed_in": "r²SCAN", "starting_structure": "a guess, made by putting its elements into the structure of NiFe2O4 from the Materials Project", "before_relaxation": {"space_group": "Imma", "cell": {"a": 7.584, "b": 7.587, "c": 10.657}, "sites": [["Mg", "4a", 0, 0, 0], ["In", "4c", 0.25, 0.25, 0.25], ["In", "4e", 0, 0.25, 0.6225], ["S", "8h", 0, 0.0135, 0.2477], ["S", "8i", 0.2404, 0.25, 0.0084]]}}, "values": {"volume_Å3_per_atom": 22.2, "density_g_per_cm3": 4.08, "formation_energy_eV_per_atom": -1.047, "cohesive_energy_eV_per_atom": 3.65, "band_gap_eV": 1.52, "least_direct_gap_eV": 1.52, "magnetic_order": "none"}, "notes_on_the_results": {"notes": ["Relaxed MgIn₂S₄: space group Imma, 14 atoms in the primitive cell, 22.20 Å³ per atom, 4.08 g/cm³", "Neighbours: Mg has 6 S (4 at 2.58 and 2 at 2.59 Å) [MgS₆ octahedron, angles 85 to 95°]. In1 has 6 S (2 at 2.60 and 4 at 2.63 Å) [InS₆ octahedron, angles 85 to 95°]. In2 has 4 S (2 at 2.47 and 2 at 2.51 Å) [InS₄ tetrahedron, angles 105 to 115°]. S1 has 3 In (1 at 2.51 and 2 at 2.63 Å) and 1 Mg at 2.59 Å. S2 has 2 In at 2.47 and 2.60 Å and 2 Mg at 2.58 Å. The shortest Mg–Mg distance is 3.79 Å, Mg–In 3.80 Å and In–In 3.83 Å.", "Formation energy: −1.047 eV per atom, from hcp Mg (space group P6_3/mmc), tetragonal In (space group I4/mmm) and orthorhombic S₈ (space group Fddd).", "Magnetism: no moments survive from a start with parallel spins.", "Band gap (r²SCAN): 1.52 eV, direct, at Γ."]}, "run_times": {"this_calculation": ["The learned potential PET-MAD, first guess at the structure, which DFT may not use (14 atoms): 12 s on 4 vCPUs (Intel Xeon).", "VASP, r²SCAN single point, 2 runs (14 atoms): 3.8 min (16 k-points, spin-polarised, light settings) and 5.7 min (72 k-points) on 4 vCPUs (Intel Xeon).", "The learned potential PET-OMat, finite-difference Hessian to precondition DFT's relaxation (14 atoms): 7 s on 4 vCPUs (AMD EPYC).", "VASP, r²SCAN relaxation (14 atoms, 16 k-points, 3 steps): 3.3 min on 16 vCPUs (Intel Xeon).", "VASP, r²SCAN single point with band energies (14 atoms, 3×3×3 k-mesh, bands at 102 k-points): 8.3 min on 16 vCPUs (Intel Xeon).", "Together these used 3.7 vCPU-hours."]}}